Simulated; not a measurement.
{"formula": "MnIr2", "space_group": "Pnma", "property": "plasma frequency and Fermi velocity", "method": {"name": "r²SCAN", "program": "The DFT code and BoltzTraP2 26.3.1", "known_error": "In our tests on 28 metals, its plasma frequencies missed the measured ones by 13% in the median and were mostly too high, most of all in the magnets Fe and FeSn, at 1.7 and 2.6 times the measured."}, "notes": ["BoltzTraP2 interpolated the bands from 6712 irreducible k-points. The sums over the Fermi surface are at 300 K, without spin–orbit coupling. The plasma frequency is Drude's, unscreened. All electrons are taken to have one mean free path λ, which isn't calculated. Correlations that make electrons heavier are left out.", "These are the figures of the magnetic order that is given, and can change much with that order.", "The remaining notes are on the crystal's structure and ground state.", "A non-collinear magnetic order, of which none was calculated, may be lower.", "r²SCAN can give a metal moments that are too large, or that the real one lacks, and can choose the wrong order.", "r²SCAN's large moments on Mn made several metals' volumes over 5% too large in our tests."], "values": {"plasma_frequency_eV": 2.66, "rms_fermi_velocity_1e5_m_per_s": 2.33, "resistivity_times_mean_free_path_1e-16_ohm_m2": 17.9, "lowest_plasma_frequency_eV": 2.14, "highest_plasma_frequency_eV": 3.46, "resistivity_times_mean_free_path_along_best_axis_1e-16_ohm_m2": 11.2, "resistivity_times_mean_free_path_along_worst_axis_1e-16_ohm_m2": 26.7}, "structure": {"cell": {"a": 4.737, "b": 4.341, "c": 8.071}, "sites": [["Mn", "4c", 0.1616, 0.25, 0.1649], ["Ir", "4c", 0.1649, 0.25, 0.834], ["Ir", "4c", 0.1616, 0.25, 0.4956]], "relaxed_in": "r²SCAN", "starting_structure": "a calculated one from the Alexandria database"}, "ground_state": {"method": "r²SCAN", "program": "dft", "energy_above_hull_meV_per_atom": 79, "magnetic_order": "antiferromagnetic"}, "notes_on_the_results": {"notes": ["The plasma frequency is 3.46 eV along b, 2.17 along a and 2.14 along c, with a root mean square of 2.66. On their own k-mesh, these sums have 0.69 states per eV and atom at the Fermi level.", "The resistivity times λ is 11.2 × 10⁻¹⁶ Ω m² along b, 24.3 along a and 26.7 along c, with a harmonic mean of 17.9."]}, "run_times": {"this_property": ["r²SCAN single point with band energies, 28 runs (12 atoms, 540 k-points, spin-polarised): from 32 s (bands at 130 k-points) to 58 s (bands at 479 k-points) on 16 vCPUs (AMD EPYC), summing to 21 min.", "BoltzTraP2, band interpolation and Boltzmann transport, 4 runs (12 atoms): from 6 s (18 bands, 130 irreducible k-points) to 36 s (20 bands, 2,519 irreducible k-points) on 4 vCPUs (AMD EPYC), summing to 58 s.", "BoltzTraP2, band interpolation and Boltzmann transport (12 atoms, 20 bands, 6,712 irreducible k-points): 3.4 min on 32 vCPUs (AMD EPYC).", "Together these used 7.6 vCPU-hours."]}}